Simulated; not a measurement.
{"material": "amorphous Si₇₇Zr₂₃ oxide", "nominal_atomic_percent": {"O": 66.67, "Si": 25.67, "Zr": 7.67}, "how_its_cells_were_made": "The learned potential PET-MAD-S 1.6 cooled 6 melts of about 102 atoms (starting temperature 4000 to 4400 K) at 88 to 98 K/ps, with its pressure corrected to DFT's, to 45% of their starting temperature, and then to 300 K in a few ps. VASP, in r²SCAN+rVV10 without spin, then relaxed each glass's atoms and volume at 0 K. Springs kept the hot anions from pairing. So fast a quench leaves more disorder than a real glass has, and the composition may really crystallise or unmix.", "cell": "Number 3 of 6. One cell's values scatter about the glass's.", "atoms_in_the_cell": {"O": 66, "Si": 26, "Zr": 7}, "structure": {"method": "A learned potential's quench, last relaxed in r²SCAN+rVV10 by our DFT code.", "cubic_cell_side_angstrom": 11.255, "positions_angstrom": {"O": [[10.47, 5.36, 3.16], [3.89, 9.44, 1.91], [7.36, 5.88, 1.08], [10.03, 8.88, 5.68], [5.24, 4.47, 0.17], [1.09, 5.23, 9.97], [11.17, 7.62, 7.9], [6.64, 4.18, 6.41], [6.2, 5.37, 3.38], [4.15, 2.19, 1.08], [7.56, 7.41, 8.07], [8.93, 4.91, 5.26], [10.41, 2.08, 8.18], [7.33, 3.26, 0.99], [7.85, 10.17, 4.02], [7.03, 8.45, 5.74], [7.39, 4.81, 9.99], [3.42, 10.23, 6.5], [11.04, 3.46, 4.86], [1.64, 10.84, 1.91], [10.06, 10.32, 7.83], [5.45, 6.53, 6.72], [2.01, 8.23, 10.27], [4.33, 4.35, 7.77], [8.84, 4.55, 7.82], [10.7, 10.89, 0.72], [3.46, 6.81, 1.01], [11.07, 6.69, 0.89], [8.13, 10.17, 0.17], [8.26, 7.12, 3.25], [10.9, 0.78, 3.22], [5.13, 2.89, 3.49], [0.01, 6.12, 5.61], [7.76, 10.05, 8.9], [2.47, 9.83, 4.12], [3.68, 4.83, 2.69], [9.69, 0.29, 5.79], [0.84, 4.3, 1.23], [10.71, 9.45, 2.87], [3.83, 7.33, 3.55], [5.27, 9.46, 4.07], [0.88, 10.58, 6.06], [8.79, 1.17, 1.31], [9.59, 6.36, 9.57], [9.49, 0.99, 10.12], [7.12, 1.66, 8.38], [5.33, 8.96, 7.66], [5.73, 9.04, 10.61], [4.4, 4.7, 5.2], [4.81, 0.32, 8.24], [6.05, 10.89, 6.03], [9.69, 3.75, 10.16], [8.62, 2.44, 6.22], [4.22, 6.68, 9.51], [8.3, 2.51, 3.39], [1.54, 6.32, 2.82], [6.0, 7.77, 2.16], [1.73, 8.14, 5.97], [3.85, 0.58, 3.07], [10.17, 8.76, 10.19], [6.22, 0.33, 10.45], [0.6, 2.53, 10.48], [2.89, 3.78, 10.65], [4.93, 2.44, 9.79], [1.94, 6.03, 7.43], [6.33, 1.1, 2.17]], "Si": [[0.3, 5.67, 2.01], [4.89, 4.46, 3.7], [6.98, 6.5, 2.51], [7.66, 2.04, 2.0], [6.58, 9.8, 4.94], [4.35, 3.17, 11.09], [5.8, 1.22, 9.18], [4.85, 1.68, 2.46], [6.35, 7.8, 7.11], [10.58, 10.28, 6.3], [6.91, 10.1, 10.32], [0.84, 6.99, 6.72], [3.1, 6.32, 2.49], [5.23, 4.93, 6.57], [1.25, 3.95, 10.96], [4.89, 10.43, 7.12], [2.96, 10.53, 2.76], [10.48, 4.98, 4.76], [0.04, 10.83, 2.22], [2.16, 9.65, 5.68], [4.78, 8.47, 2.92], [6.86, 4.6, 0.24], [8.88, 4.95, 9.37], [8.23, 4.02, 6.44], [9.24, 0.09, 0.23], [10.41, 2.36, 9.76]], "Zr": [[9.84, 1.93, 4.48], [3.9, 8.08, 10.81], [3.03, 5.33, 8.86], [9.21, 8.73, 3.88], [8.86, 0.89, 7.77], [9.25, 8.44, 8.54], [0.21, 7.3, 10.29]]}}, "density": {"method": "The volume that VASP's r²SCAN+rVV10 gave after the learned potential's quench.", "known_error": "It was 4% from the measured density (root mean square) in 45 oxide glasses and dense films.", "g_per_cm3": 2.82}, "thermal_conductivity": {"method": "Calculated by the harmonic theory of Allen and Feldman, in r²SCAN+rVV10 without spin, by our plane-wave PAW DFT code. That relaxed the cell's atoms again at its volume, to 0.003 eV/Å, and found its force constants by perturbation theory, at 500 eV and Γ. They were interpolated to 4×4×4 wavevectors, with the long-ranged forces of the Born charges. A mode's diffusivity sums its couplings to the others by the heat flux, and we gave that sum's delta function a Gaussian's standard deviation of 1.4 meV, which is four spacings of the lower half of the modes. The modes have Bose–Einstein statistics, and the structure is frozen at every temperature. Anharmonicity, the long free paths of sound waves, any electrons' heat and a film's interfaces are left out.", "known_error": "It usually reads low, and it failed its check on films. For about 55 bulk oxide glasses at room temperature, it gave a median 0.8 of the measured value, and 0.65 to 1.1 for eight in ten. About a quarter of those were measured as diffusivities, which we multiplied by our own heat capacities. For 19 oxide and nitride films the median was 0.8 too, but that range was 0.5 to 1.6, and it predicted the changes between one laboratory's films no better than assuming none. In–Zn and In–Ga–Zn oxides read 0.45 to 0.75, and no oxide of Hf or Zr could be checked. Other temperatures are nearly unchecked, and the cold values can be much lower still, as Si₃N₄'s was at 100 K.", "cautions": ["Some of these results are doubtful; see the notes after them."], "at_300_k_w_per_m_k": 0.778, "along_x_y_and_z_at_300_k_w_per_m_k": [0.867, 0.741, 0.727], "by_temperature_w_per_m_k": {"100 K": 0.401, "150 K": 0.548, "200 K": 0.649, "250 K": 0.723, "300 K": 0.778, "400 K": 0.855, "500 K": 0.904, "600 K": 0.936}, "notes_on_the_results": {"cautions": ["In this cell, some interpolated modes away from Γ are imaginary, and are left out."]}}, "dielectric_response": {"method": "Perturbation theory in r²SCAN+rVV10 by our DFT code, on a shifted 2×2×2 mesh, with the ions' part from the harmonic modes at Γ. One soft mode can dominate that part in a cell.", "known_error": "These weren't themselves checked against measurements. In 356 oxide cells both constants were a median 2% above those of a method in VASP, whose static constant erred by about 25% against measured oxides. That one was 1.6 to 1.8 times too high for five of nine films with much La or Zr, and only 0.4 to 0.6 of the four highest measured constants, those of Nb₂O₅, SrTa₂O₆, LaLuO₃ and a bismuth borate.", "electronic_dielectric_constant": 2.54, "static_dielectric_constant": 6.09, "mean_born_charges_e": {"O": -1.78, "Si": 3.35, "Zr": 4.3}}, "run_times": ["r²SCAN+rVV10 relaxation, perturbation theory with a field and Allen–Feldman sums in our DFT code (99 atoms): 505 s on 16 vCPUs (AMD EPYC)."]}